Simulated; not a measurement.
{"formula": "BaPdSn", "space_group": "P2_1/c", "property": "optical response and colour of a metal", "method": {"name": "r²SCAN", "program": "dft", "known_error": "In our tests on 21 metals, its reflectance near 633 nm missed the measured one by 4 percentage points in the median, but by 19 to 28 in copper, TiN and AuAl₂, and in an earlier test by 38 in VN."}, "notes": ["The spectrum is that of independent particles, without local fields or spin–orbit coupling. The free electrons' damping isn't calculated, but taken as 0.1 eV. The transitions between bands are smeared by 0.1 eV, and their lifetimes, which would smooth peaks and dips, are left out.", "A reflectance is a flat surface's at normal incidence, and the colour is that of its mirror reflection in daylight. They and ε are means over polarisations. The film is free-standing and has that mean ε, and the sunlight is AM1.5G. The sphere is far smaller than the wavelength, and a value for a range is a mean over photon energy.", "The lowest plasmon is taken as the first energy at which ε₁ rises through zero with an ε₂ under 2, or under 5 if that zero is sharp. The strongest peak of energy loss can lie far higher. Over 8 eV ε₁ often grazes zero, so the plasmon can be many eV wide, and another zero could have counted. Its energy hasn't been tested against measurement."], "structure": {"cell": {"a": 6.839, "b": 7.072, "c": 8.575, "beta": 122.19}, "sites": [["Ba", "4e", 0.2127, 0.1401, 0.4138], ["Pd", "4e", 0.3807, 0.6024, 0.3263], ["Sn", "4e", 0.2607, 0.6293, 0.5753]], "relaxed_in": "r²SCAN", "starting_structure": "a calculated one from the Open Quantum Materials Database"}, "values": {"unscreened_plasma_energy_of_free_electrons_eV": 1.98, "least_unscreened_plasma_energy_over_polarisations_eV": 1.67, "polarisation_of_plasmon_and_onset": "in the direction in which the crystal conducts best", "lowest_plasmon_eV": 10.77, "interband_onset_eV": null, "reflectance_percent": {"450 nm": 43, "550 nm": 44, "633 nm": 51, "650 nm": 52}, "permittivity_at_633_nm": {"ε1": -2.5, "ε2": 13}, "interband_ε2": {"0.5 eV": 37, "0.75 eV": 33, "1 eV": 30, "1.25 eV": 24, "1.5 eV": 23, "2 eV": 13, "3 eV": 8.2, "5 eV": 5.4}, "plasmonic_quality_−ε1/ε2_at_633_nm": 0.18, "colour_CIELAB": {"L*": 73, "a*": 5, "b*": 3, "C*": 6}, "sunlight_absorbed_by_an_opaque_piece_percent": 49, "daylight_through_a_10_nm_film_percent": 39, "width_of_hyperbolic_range_eV": 0.0, "absorption_of_a_small_sphere_in_water_um2_per_um3": {"400 to 700 nm": 23, "700 to 1350 nm": 5.9}, "mean_interband_ε2_from_800_to_2500_nm": 29}, "ground_state": {"method": "r²SCAN", "program": "dft", "energy_above_hull_meV_per_atom": 0, "magnetic_order": "none"}, "notes_on_the_results": {"notes": ["The free electrons' plasma energy is 1.98 eV (2.5 at 21° from a, 1.7 along b and 1.7 at 53° from c). The plasmon is given for light polarised in the direction in which the crystal conducts best. That polarisation's ε₁ first rises through zero at 0.33 eV, but with an ε₂ of 39 that is too damped to count as a plasmon. The lowest zero that is sharp, or has little loss, is the plasmon at 10.77 eV.", "Up to 8 eV, the mean ε₂ of the transitions between bands has a local peak of 37 at 0.6 eV. For light polarised in the direction in which the crystal conducts best, the ε₂ of the transitions between bands is already over 1 at 0.3 eV, the lowest energy that is looked at, so no onset is given. A clear window, in which it stays under 1 just above the plasmon, is looked for only where the plasmon lies under 5 eV.", "At 633 nm, by axis, ε is −5.5 + 15i at 25° from c, −2.6 + 11i along b and 0.76 + 13i at 57° from a. Depending on the polarisation, the reflectance runs from 46 to 57%, a contrast of 11 points.", "The absorption of a small sphere of it in water has no strong, clear peak between 0.5 and 5 eV, but rises to 86 μm² per μm³ by 5 eV. The sphere's plasmon needs ε₁ near −3.5 and a small ε₂.", "From 1.43 eV to 4.48 eV, ε₁ is negative for one polarisation and positive for another. But to count as hyperbolic it has to be larger in size than ε₂ in both, and no such range is 0.05 eV wide. Within that stretch it comes nearest at 2.54 eV, where ε is −3.3 + 8.9i at 28° from c and 3.2 + 8.7i along b."]}, "run_times": {"this_property": ["r²SCAN single point with independent-particle optics (12 atoms, 180 k-points, 90-point k-mesh for the optics, 220 bands, k·p interpolation between the k-points): 92 s on 16 vCPUs (AMD EPYC)."]}}